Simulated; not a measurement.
{"formula": "In1.75Ga5.25Te10", "space_group": "R32", "property": "random alloy", "of": {"alloy": "(In1-xGax)7Te10", "x": 0.75}, "method": {"name": "r²SCAN+rVV10 on a special quasirandom cell of 68 atoms, at 0 K and without the entropy of mixing; the gap is HSE06's without spin–orbit coupling, self-consistent on one k-point, plus what a dense mesh adds in the end members, and with degenerate band edges averaged", "program": "The DFT code, and icet 4.0 for the arrangement", "known_error": "In our tests on 150 semiconductors to which it gave 1 to 4 eV, HSE06 missed the measured gap by 0.3 eV on average, and was up to about 1 eV too narrow in ionic ones; in 15 alloys, mostly of tetrahedral semiconductors, its bowing was 0.2 eV off on average."}, "notes": ["A point with no name holds a band edge of an end member, and in the alloy may lie on a valley's slope.", "The gap with spin–orbit coupling is HSE06's, less the 0.08 eV that the coupling takes from the end members' gaps in r²SCAN+rVV10, in proportion.", "The distances are means over each shared site's 4 nearest atoms.", "In is spread evenly over 3 kinds of site, though real atoms may prefer one.", "The formation energy is relative to α-Ga, fcc In and trigonal Te.", "Coordinates of k are in the reciprocal axes of the conventional cell."], "caution": "Some of these results are doubtful; see the notes after them.", "structure": {"cell": {"a": 14.561, "c": 18.171}, "sites": [[{"In": 0.25, "Ga": 0.75}, "6c", 0, 0, 0.0702], [{"In": 0.25, "Ga": 0.75}, "18f", -0.0038, 0.5821, 0.251], [{"In": 0.25, "Ga": 0.75}, "18f", 0.0794, 0.886, 0.2696], ["Te", "6c", 0, 0, 0.3329], ["Te", "9d", 0.4108, 0, 0], ["Te", "9e", 0.8298, 0, 0.5], ["Te", "18f", 0.0309, 0.5648, 0.3957], ["Te", "18f", 0.0514, 0.1915, 0.1286]], "relaxed_in": "r²SCAN+rVV10", "starting_structure": "one between the relaxed In7Te10 and Ga7Te10, both begun in the structure of In7Te10, which is a measured one from the Crystallography Open Database"}, "values": {"band_gap_eV": 1.65, "band_gap_with_spin_orbit_eV": 1.57, "gap_type": null, "valence_top_at": "near k = (0.33, 0, 0)", "conduction_bottom_at": "zone-boundary point k = (0.5, 0, 0.5)", "least_direct_gap_eV": 1.66, "gaps_to_the_conduction_edge_at_other_points_eV": {"near k = (0, 0.6, 0.48)": 1.69, "Γ": 1.91}, "bowing_at_this_x_eV": -0.01, "end_members_gaps_in_this_structure_eV": {"In7Te10": 1.72, "Ga7Te10": 1.59}, "mixing_energy_meV_per_atom": 4.1, "interaction_parameter_eV_per_shared_site": 0.053, "formation_energy_eV_per_atom": -0.393, "density_g_per_cm3": 5.5, "volume_Å3_per_atom": 32.71, "volume_above_vegards_law_percent": 0.3, "mean_nearest_neighbour_distances_Å": {"In–Ga": 2.61, "In–Te": 2.81, "Ga–Ga": 2.49, "Ga–Te": 2.65}}, "ground_state": {"method": "r²SCAN+rVV10", "program": "dft", "energy_above_hull_meV_per_atom": 4}, "notes_on_the_results": {"notes": ["The direct and indirect gaps are too close to tell which is the smaller.", "The bowing is of the gap from near k = (0.33, 0, 0) to zone-boundary point k = (0.5, 0, 0.5), which is 1.85 eV in In7Te10 and 1.59 in Ga7Te10.", "The structure is the supercell's average, in In7Te10's symmetry, and the atoms lie up to 0.21 Å from its sites. A learned potential took the relaxation's first steps, and DFT finished it."]}, "run_times": {"this_property": ["The learned potential PET-MAD, first guess at the structure, which DFT may not use, 2 runs (34 atoms): 11 to 15 s each on 4 vCPUs (AMD EPYC).", "r²SCAN+rVV10 single point (34 atoms, 3×3×3 k-mesh, spin-polarised): 28 s on 16 vCPUs (AMD EPYC).", "r²SCAN+rVV10 single point (34 atoms, 9 k-points): 32 s on 4 vCPUs (AMD EPYC).", "r²SCAN+rVV10 relaxation, 2 runs (34 atoms): 28 s (32 k-points, 2 steps) and 71 s (3×3×3 k-mesh, 9 steps) on 16 vCPUs.", "r²SCAN+rVV10 single point with band energies, 3 runs (34 atoms, 3×3×3 k-mesh): from 35 s (bands at 25 k-points) to 60 s (bands at 31 k-points) on 16 vCPUs (AMD EPYC), summing to 2.2 min.", "r²SCAN+rVV10+SOC single point with band energies (34 atoms, 9 k-points, bands at 9 k-points): 64 s on 16 vCPUs (AMD EPYC).", "r²SCAN+rVV10 single point, 5 runs (34 atoms): from 16 s (16 k-points) to 35 s (3×3×3 k-mesh, spin-polarised) on 16 vCPUs (AMD EPYC), summing to 2.2 min.", "r²SCAN+rVV10 relaxation, 3 runs: from 22 s (34 atoms, 2×2×2 k-mesh, 7 steps) to 2.0 min (68 atoms, 2×2×2 k-mesh, 6 steps) on 16 vCPUs (AMD EPYC), summing to 3.1 min.", "r²SCAN+rVV10 single point with band energies, 6 runs: from 11 s (34 atoms, 2 k-points, bands at 4 k-points) to 59 s (68 atoms, 1 k-point, bands at 10 k-points) on 16 vCPUs (AMD EPYC), summing to 3.6 min.", "The learned potential PET-MAD, relaxations of the shaken end members, with the choice of their supercell (68 atoms): 51 s on 4 vCPUs (AMD EPYC).", "HSE06 single point with band energies, 2 runs (34 atoms, bands at 4 k-points): 93 s (4 k-points) and 1.9 min (2×2×2 k-mesh) on 32 vCPUs (AMD EPYC).", "HSE06 single point with band energies, 2 runs (34 atoms, 2 k-points, bands at 4 k-points): 5.6 to 8.4 min each on 16 vCPUs (AMD EPYC).", "icet and the learned potential PET-MAD, search for a special quasirandom structure, and its relaxation to start DFT from (68 atoms): 64 s on 4 vCPUs (AMD EPYC).", "r²SCAN+rVV10+SOC single point with band energies, 2 runs (34 atoms, 2 k-points, bands at 4 k-points): 50 to 60 s each on 16 vCPUs (AMD EPYC).", "HSE06 single point with unfolded bands (68 atoms, 1 k-point, bands at 4 k-points): 23 min on 32 vCPUs (AMD EPYC).", "Together these used 22 vCPU-hours.", "Of these, the runs added for a random alloy's supercell (methods run: a learned potential, r²SCAN+rVV10, HSE06, r²SCAN+rVV10+SOC) used 22 vCPU-hours.", "A calculation may also rest on runs that weren't added for it.", "Its runs, timed or not, include those on its pure end members."]}}